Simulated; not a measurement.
{"formula": "La2Mg4IrAg", "space_group": "Amm2", "property": "electric field gradients and quadrupole couplings", "method": {"name": "r²SCAN", "program": "dft", "known_error": "These runs use's own PAW data, which differ from the ground state's."}, "notes": ["The gradients are for atoms at rest. Vzz is the tensor's principal value of largest size. A coupling is the size of eQVzz/h, for the isotope's tabulated quadrupole moment Q (Stone, IAEA, INDC(NDS)-0833, 2021). A site's number counts its element's sites in the structure's order.", "Spin–orbit coupling is left out, which can move the gradients at and beside Ir. In our tests it moved some heavy elements' by next to nothing, and Bi's in Bi₂Se₃ by over half."], "caution": "Some of these results are doubtful; see the notes after them.", "structure": {"cell": {"a": 8.39, "b": 4.378, "c": 10.465}, "sites": [["La", "2a", 0, 0, 0], ["La", "2b", 0.5, 0, 0.1194], ["Mg", "4c", 0.1863, 0, 0.7156], ["Mg", "4c", 0.2937, 0, 0.4058], ["Ir", "2a", 0, 0, 0.2802], ["Ag", "2b", 0.5, 0, 0.8328]], "relaxed_in": "r²SCAN", "starting_structure": "a calculated one from the Open Quantum Materials Database"}, "values": {"sites": {"La1": {"Vzz_1e21_V_per_m2": 5.81, "asymmetry": 0.62, "isotope": "139La", "quadrupole_coupling_size_MHz": 28.9, "highest_NQR_line_MHz": 5.95}, "La2": {"Vzz_1e21_V_per_m2": -6.25, "asymmetry": 0.63, "isotope": "139La", "quadrupole_coupling_size_MHz": 31.1, "highest_NQR_line_MHz": 6.39}, "Mg1": {"Vzz_1e21_V_per_m2": 1.1, "asymmetry": 0.1, "isotope": "25Mg", "quadrupole_coupling_size_MHz": 5.3, "highest_NQR_line_MHz": 1.59}, "Mg2": {"Vzz_1e21_V_per_m2": -1.42, "asymmetry": 0.08, "isotope": "25Mg", "quadrupole_coupling_size_MHz": 6.84, "highest_NQR_line_MHz": 2.05}, "Ir": {"Vzz_1e21_V_per_m2": 30.4, "asymmetry": 0.72, "Vzz_axis": "along c (towards a neighbouring La)", "isotope": "191Ir", "quadrupole_coupling_size_MHz": 600, "highest_NQR_line_MHz": 325}, "Ag": {"Vzz_1e21_V_per_m2": 11.3, "asymmetry": 0.62}}}, "ground_state": {"method": "r²SCAN", "program": "dft", "energy_above_hull_meV_per_atom": 9, "magnetic_order": "none"}, "notes_on_the_results": {"notes": ["By Löwdin's projections in the DFT code, Ir's d orbitals hold 8.52 electrons, and dxy + dx²−y² − (dxz + dyz)/2 − dz² is +0.08, with z along the axis of Vzz. These counts move charge from anions to cations, so they compare only between sites with like neighbours, and to about 0.03 electron. A positive imbalance makes Vzz more positive, but uneven p orbitals, which aren't counted, often outweigh it.", "The gradient at Ir is less sure than the known error says.", "At La1, La2, Mg1, Mg2 and Ag, a coarser mesh of k-points may change the gradient by up to a quarter, or by 0.04 × 10²¹ V/m² where it is small."]}, "run_times": {"this_property": ["r²SCAN single point with electric field gradients (8 atoms, 2,000 k-points): 4.7 min on 4 vCPUs (Intel Xeon).", "r²SCAN single point with electric field gradients on a coarser k-mesh as a check (8 atoms, 1,024 k-points): 66 s on 4 vCPUs (Intel Xeon).", "r²SCAN single point (8 atoms, 480 k-points): 40 s on 4 vCPUs (AMD EPYC).", "Together these used 26 vCPU-minutes."]}}